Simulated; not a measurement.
{"formula": "BaWO4", "space_group": "P2_1/c", "property": "point defect", "of": {"defect": "Cl on O's site", "site": ["O", "4e", 0.1437, 0.7515, 0.7056]}, "method": {"name": "HSE06 supercell at one k-point, with the atoms held where r²SCAN left them after a search in PBEsol, and corrected for its size, with a higher spin's energy counted from its closed shell's by a second code", "program": "VASP 6.6.1, with our DFT code for the band gap and the permittivities, our DFT code for the energy of a higher spin against its closed shell, and pydefect 0.10.1 for the correction", "known_error": "Twenty donors' levels were 0.13 eV from measured ones on average, but the eight deeper than 0.1 eV were 0.3 off and the worst 1.2. None of those checks against measurement had a state whose energy was counted from its closed shell's by a second code, as one is here."}, "notes": ["In such a compound of W, HSE06's gap may be too wide as well as too narrow, and the levels' depths err with it.", "The remaining notes are on the crystal's structure and ground state.", "A real form can lie above another if it is made at high pressure or temperature. DFT can also misrank two forms, as r²SCAN puts rutile above anatase, and hcp Co above bcc.", "In a wide-gap oxide of Ti, V, Nb, Ta, Mo or W, the gap in r²SCAN is typically 0 to 15% below the measured edge of absorption, by our tests."], "caution": "Some of these results are doubtful; see the notes after them.", "structure": {"cell": {"a": 7.513, "b": 7.168, "c": 14.758, "beta": 116.23}, "sites": [["Ba", "4e", -0.0002, 0.1539, 0.1574], ["Ba", "4e", 0.4969, 0.5633, 0.8536], ["W", "4e", 0.0112, 0.1563, 0.4186], ["W", "4e", 0.4269, 0.5546, 0.5838], ["O", "4e", 0.1237, 0.0736, 0.5746], ["O", "4e", 0.1437, 0.7515, 0.7056], ["O", "4e", 0.1606, 0.1358, 0.974], ["O", "4e", 0.1779, 0.0232, 0.3875], ["O", "4e", 0.2235, 0.7264, 0.5465], ["O", "4e", 0.3797, 0.0856, 0.1718], ["O", "4e", 0.374, 0.1885, 0.83], ["O", "4e", 0.4223, 0.635, 0.4464]], "relaxed_in": "r²SCAN", "starting_structure": "a calculated one from the Materials Project"}, "values": {"host_band_gap_eV": 5.13, "stable_charges": null, "transition_levels": [{"charges": "+1/0", "above_valence_band_eV": 3.73, "below_conduction_band_eV": 1.41}, {"charges": "0/-1", "above_valence_band_eV": null, "below_conduction_band_eV": null}]}, "ground_state": {"method": "r²SCAN", "program": "our DFT code", "energy_above_hull_meV_per_atom": 35, "magnetic_order": "none"}, "notes_on_the_results": {"notes": ["Charges from +1 to −1 were calculated, in a supercell of 96 atoms whose images lie 10.4 Å apart. There, at one mean-value k-point, away from Γ, VASP relaxed twelve defect structures with PBEsol, and then, with r²SCAN, the best at each charge that the defect held. A relaxation stops, often at its first step in the second functional, once it is predicted to gain under 4 meV more in the first or 8 meV in the second, and that gain is counted. One that runs out of steps may have up to 50 meV left. The size correction (after Kumagai and Oba) uses a static permittivity of 13.5 to 18.4 by axis. Of three sites it is on the one that is lowest at a charge of +1, by 0.80 and 1.07 eV in PBEsol. Its other charges were started only there, and on another site its levels may differ. Of the eight sites that O has, only three were calculated.", "VASP then ran HSE06 on three of the defect's structures and on the perfect cell, with the atoms held. Those are the states that were stable in r²SCAN or might become so, and the hybrid hasn't tested any other charge. The valence-band top is the perfect cell's highest level, moved by r²SCAN's step from its k-point to the true top, and the gap of 5.1 eV is HSE06's by our DFT code. These values leave out spin–orbit coupling, which narrows the ground state's gap by 0.06 eV.", "The study in r²SCAN has these doubts. At a charge of −1, but for the move of the conduction-band bottom to HSE06's, electrons are bound hardly more deeply than in the perfect crystal, if at all, and may lie on the host. So that charge isn't counted. Whether a charge more negative than 0 is stable isn't known, since that turns on an energy that this method can't give. The hybrid ran only on its structures, so a level beside a charge of −1 isn't settled here either.", "As the Fermi level rises through the gap, the defect's charge seems to go from +1 to 0, then −1. (+1/0) lies 3.73 eV above the valence-band top and 1.41 eV below the conduction-band bottom. (0/−1) isn't settled, and came out 4.63 eV above the valence-band top and 0.51 eV below the conduction-band bottom.", "At a charge of +1, it has 1 W at 2.42 Å, 1 O at 2.81 Å and 3 Ba at 2.97 to 3.45 Å, where O had 1 W at 1.81 Å, 1 O at 2.67 Å and 3 Ba at 2.76 to 3.07 Å, and lies 0.4 Å off the site. At a charge of 0, with one unpaired electron and 79% of the atoms' spin on one W, it has 1 W at 2.46 Å, 1 O at 2.83 Å and 3 Ba at 2.92 to 3.22 Å, where O had 1 W at 1.81 Å, 1 O at 2.67 Å and 3 Ba at 2.76 to 3.07 Å, and lies 0.3 Å off the site. At a charge of −1, with two unpaired electrons and 61% of the atoms' spin on one W, it has 1 W at 2.43 Å, 1 O at 2.83 Å and 3 Ba at 2.91 to 3.27 Å, where O had 1 W at 1.81 Å, 1 O at 2.67 Å and 3 Ba at 2.76 to 3.07 Å, and lies 0.3 Å off the site.", "Where a closed shell's last filled and first empty orbitals lay close in energy and were at least partly localised, our DFT code relaxed it in r²SCAN both without spin and as a triplet. For the charge of −1, where they lay 0.26 eV apart, the triplet was then relaxed in VASP too, and there it lies 0.16 eV lower than the closed shell, and so takes its place. Our DFT code then ran HSE06 on both spins, each held at its own structure in r²SCAN. The higher spin's energy is VASP's for the closed shell plus our DFT code's difference, and its atoms' spins are our DFT code's, by Hirshfeld's partition. In HSE06 the triplet at −1 is 0.31 eV lower than the closed shell, and takes its place. No state with opposed spins and no net moment was sought.", "Each charge's spin was chosen at a k-point that splits degenerate levels, and in PBEsol unless another came close there or a triplet was run as above, so a higher one may be the true one. Only the nearest neighbours are listed, so longer bonds may be left out.", "The remaining notes are on the crystal's structure and ground state.", "The crystal lies 35 meV per atom above another structure of this formula, one from the Materials Project in space group I4_1/a."]}, "run_times": {"this_property": ["Our DFT code, r²SCAN single point (48 atoms, 18 k-points): 12 s on 16 vCPUs (AMD EPYC).", "Our DFT code, HSE06 single point with band energies (48 atoms, 8 k-points, bands at 1 k-point): 2.3 min on 32 vCPUs (AMD EPYC).", "Our DFT code, r²SCAN single point with band energies (48 atoms, 32 k-points, bands at 4 k-points): 16 s on 16 vCPUs (AMD EPYC).", "Our DFT code, r²SCAN DFPT Γ-point phonons, permittivity and Born charges with their ground state (48 atoms, 18 k-points, further k-points of its own for the field's response): 4.6 min on 16 vCPUs (AMD EPYC).", "pydefect, finite-size charge corrections, 16 runs: 2 to 5 s each on 4 vCPUs, summing to 45 s.", "Our DFT code, r²SCAN relaxation of a supercell's atoms, to compare its spins, 2 runs (96 atoms, 1 k-point): 4.6 min (4 steps) and 11 min (spin-polarised, 6 steps) on 4 vCPUs (Intel Xeon).", "Our DFT code, HSE06 single point of a supercell, to compare its spins, 2 runs (96 atoms, 1 k-point): 5.5 min and 10 min (spin-polarised) on 4 vCPUs (Intel Xeon).", "Its runs, timed or not, include those on the perfect crystal, and the semilocal search for the defect's structures."]}}